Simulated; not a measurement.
{"formula": "Li6Hf2O7", "space_group": "C2/c", "property": "Bader charges", "method": {"name": "r²SCAN, with Bader's analysis of the density", "program": "our DFT code", "known_error": "In our tests on over 100 crystals, our DFT code's and VASP's mean charges of an element differed by 0.01 e in the median, and by about 0.3 e at most, in perchlorates, where our DFT code's match a calculation with all the electrons."}, "notes": ["Sites are numbered by element in the order of the structure's list, and are given only where an element's atoms differ by 0.05 e or more.", "A Bader charge is not an oxidation state: in a salt it's usually smaller, and in an alloy it also counts how the atoms share the space.", "Our own script averages the atoms' charges, and gives any maximum of the density on a bond between two like atoms of a non-metal or metalloid to those atoms.", "The values leave out spin–orbit coupling.", "The remaining notes are on the crystal's structure and ground state.", "The gap in r²SCAN is typically 20 to 30% too narrow, by our tests."], "structure": {"cell": {"a": 10.366, "b": 5.948, "c": 10.122, "beta": 100.31}, "sites": [["Li", "8f", 0.0613, 0.1439, 0.0849], ["Li", "8f", 0.0663, 0.4006, 0.6022], ["Li", "8f", 0.2064, 0.1298, 0.8949], ["Hf", "8f", 0.1835, 0.3782, 0.3647], ["O", "4e", 0, 0.3481, 0.25], ["O", "8f", 0.1217, 0.3776, 0.9782], ["O", "8f", 0.133, 0.1323, 0.5021], ["O", "8f", 0.2486, 0.387, 0.7446]], "relaxed_in": "r²SCAN", "starting_structure": "a calculated one from the Materials Project"}, "values": {"mean_charges_e": {"Li": 0.89, "Hf": 2.66, "O": -1.52}, "charges_of_unlike_sites_e": {"O1": -1.48, "O2": -1.56, "O3": -1.53, "O4": -1.5}, "mean_basin_volumes_Å3": {"Li": 3.1, "Hf": 9.8, "O": 16.3}}, "ground_state": {"method": "r²SCAN", "program": "our DFT code", "energy_above_hull_meV_per_atom": 0, "magnetic_order": "none"}, "run_times": {"this_property": ["Our DFT code, r²SCAN single point with Bader charges (30 atoms, 147 k-points): 18 s on 16 vCPUs (Intel Xeon)."]}}